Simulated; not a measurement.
{"formula": "Cs2AgVS4", "space_group": "Fddd", "property": "dielectric response", "method": {"name": "r²SCAN perturbation theory for the field, and r²SCAN+rVV10 finite displacements for the vibrations, at 0 K", "program": "dft", "known_error": "In our tests against measurements, in r²SCAN, electronic permittivities under 5, in transition metals' compounds, were typically 10% off (4 crystals), and static ones under 20 were 4% off (85, mostly measured at room temperature)."}, "notes": ["The indices and the reflectance, at normal incidence, hold well below the gap and above the vibrations, and the polarisability is by Clausius and Mossotti's relation. A single permittivity is a mean over directions, and the single index and the reflectance follow from the mean electronic permittivity. The principal indices are listed lowest first, and the birefringence is their spread.", "Tensors have x along a and y in the plane of a and b, and a Born tensor is that of the atom at its site's listed position, with a row for each direction of the field.", "The listed frequencies are harmonic, at Γ and transverse, with each degenerate set given once. Stability away from Γ wasn't calculated.", "The remaining notes are on the crystal's structure and ground state.", "r²SCAN+rVV10 puts Cu's and Ag's filled d levels too high, so such a compound's gap is typically 0.6 to 1.1 eV too narrow, and can close."], "caution": "Some of these results are doubtful; see the notes after them.", "values": {"static_permittivity": 6.67, "electronic_permittivity": 4.14, "ionic_permittivity": 2.53, "refractive_index": 2.03, "principal_refractive_indices": [1.902, 1.952, 2.235], "birefringence": 0.333, "reflectance_below_the_gap": 0.116, "electronic_polarisability_Å3_per_formula_unit": 29.6, "static_permittivity_tensor": [[7.61, 0, 0], [0, 6.66, 0], [0, 0, 5.74]], "electronic_permittivity_tensor": [[4.99, 0, 0], [0, 3.81, 0], [0, 0, 3.62]], "born_charges_e": [{"site": "Cs", "mean": 1.35, "tensor": [[1.18, 0.05, 0], [0.12, 1.47, 0], [0, 0, 1.42]]}, {"site": "Ag", "mean": 0.29, "tensor": [[0.17, 0, 0], [0, 0.35, 0], [0, 0, 0.36]]}, {"site": "V", "mean": 2.19, "tensor": [[3.09, 0, 0], [0, 1.97, 0], [0, 0, 1.51]]}, {"site": "S", "mean": -1.3, "tensor": [[-1.4, 0.92, -0.8], [0.43, -1.31, 0.71], [-0.31, 0.62, -1.17]]}], "infrared_active_frequencies_cm-1": [42, 44, 53, 72, 77, 93, 93, 94, 153, 178, 182, 219, 222, 290, 450, 460, 465], "permittivity_that_each_adds": [0.23, 0.26, 0.11, 0.02, 0.29, 0.58, 0.0, 0.51, 0.13, 0.01, 0.01, 0.01, 0.01, 0.0, 0.19, 0.1, 0.07], "other_optical_frequencies_cm-1": [10, 26, 31, 40, 43, 61, 64, 73, 75, 82, 92, 93, 97, 155, 179, 179, 182, 185, 220, 223, 270, 270, 291, 403, 404, 454, 465, 478], "highest_polar_longitudinal_frequency_cm-1": 479}, "structure": {"origin_choice": 2, "cell": {"a": 5.812, "b": 13.916, "c": 23.981}, "sites": [["Cs", "16g", 0.125, 0.125, 0.4448], ["Ag", "8a", 0.125, 0.125, 0.125], ["V", "8b", 0.125, 0.125, 0.625], ["S", "32h", 0.0799, 0.2823, 0.9283]], "relaxed_in": "r²SCAN+rVV10", "starting_structure": "a measured one from the Crystallography Open Database"}, "ground_state": {"method": "r²SCAN+rVV10", "program": "dft", "energy_above_hull_meV_per_atom": 0, "magnetic_order": "none"}, "notes_on_the_results": {"notes": ["Of the 2.53 that the ions add to the mean permittivity, 0.58 comes from the vibration at 93 cm⁻¹ (kinetic energy 48% S, 32% Cs and 19% V), 0.51 from that at 94 cm⁻¹ (47% S, 31% Cs and 21% V) and 0.29 from that at 77 cm⁻¹ (59% Cs, 20% Ag and 16% S). The lowest vibration that adds 0.1 or more is at 42 cm⁻¹ (81% Cs and 14% Ag), and adds 0.23. The polar vibrations' mean frequency, weighted by what each adds and taken over inverse squares, is 71 cm⁻¹.", "The lowest optical vibration's kinetic energy is 78% Cs and 16% S, and the highest one's 50% V and 49% S.", "The lowest frequency is too near zero to tell whether the crystal would distort, since for such a vibration a real one under 20 cm⁻¹ can't be told from an imaginary one.", "The structure's symmetry forbids piezoelectricity."]}, "run_times": {"this_property": ["r²SCAN+rVV10 finite-difference Γ-point phonons with their ground state (16 atoms, 40 k-points): 78 s on 16 vCPUs (AMD EPYC).", "r²SCAN DFPT permittivity and Born charges with their ground state (16 atoms, 40 k-points, further k-points of its own for the field's response): 18 s on 16 vCPUs (Intel Xeon).", "Together these used 26 vCPU-minutes."]}}